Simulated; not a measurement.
{"formula": "Na5AgGe2S7", "space_group": "C2/c", "property": "electric field gradients and quadrupole couplings", "method": {"name": "r²SCAN", "program": "dft", "known_error": "In our tests on 74 crystals, 83 quadrupole couplings of various elements lay typically 10% from the measured ones, and within 25% four times in five, though small ones can be far off."}, "notes": ["The gradients are for atoms at rest. Vzz is the tensor's principal value of largest size. A coupling is the size of eQVzz/h, for the isotope's tabulated quadrupole moment Q (Stone, IAEA, INDC(NDS)-0833, 2021). A site's number counts its element's sites in the structure's order.", "The remaining notes are on the crystal's structure and ground state.", "r²SCAN puts Cu's and Ag's filled d levels too high, so such a compound's gap is typically 0.6 to 1.1 eV too narrow, and can close."], "caution": "Some of these results are doubtful; see the notes after them.", "values": {"sites": {"Na1": {"Vzz_1e21_V_per_m2": 1.07, "asymmetry": 0.93, "Vzz_axis": "towards a neighbouring S", "isotope": "23Na", "quadrupole_coupling_size_MHz": 2.68, "highest_NQR_line_MHz": 1.52}, "Na2": {"Vzz_1e21_V_per_m2": 0.71, "asymmetry": 0.44, "Vzz_axis": "at 83° to its shortest bond (to S)", "isotope": "23Na", "quadrupole_coupling_size_MHz": 1.78, "highest_NQR_line_MHz": 0.919}, "Na3": {"Vzz_1e21_V_per_m2": -1.06, "asymmetry": 0.69, "Vzz_axis": "towards a neighbouring S", "isotope": "23Na", "quadrupole_coupling_size_MHz": 2.66, "highest_NQR_line_MHz": 1.43}, "Ag": {"Vzz_1e21_V_per_m2": 9.37, "asymmetry": 0.1}, "Ge": {"Vzz_1e21_V_per_m2": 5.38, "asymmetry": 0.08, "isotope": "73Ge", "quadrupole_coupling_size_MHz": 25.5, "highest_NQR_line_MHz": 4.24}, "S1": {"Vzz_1e21_V_per_m2": -13.8, "asymmetry": 0.76, "isotope": "33S", "quadrupole_coupling_size_MHz": 23.2, "highest_NQR_line_MHz": 12.7}, "S2": {"Vzz_1e21_V_per_m2": 14.9, "asymmetry": 0.33, "isotope": "33S", "quadrupole_coupling_size_MHz": 24.9, "highest_NQR_line_MHz": 12.7}, "S3": {"Vzz_1e21_V_per_m2": 14.6, "asymmetry": 0.23, "isotope": "33S", "quadrupole_coupling_size_MHz": 24.5, "highest_NQR_line_MHz": 12.3}, "S4": {"Vzz_1e21_V_per_m2": 15.1, "asymmetry": 0.13, "isotope": "33S", "quadrupole_coupling_size_MHz": 25.3, "highest_NQR_line_MHz": 12.7}}}, "structure": {"cell": {"a": 9.154, "b": 10.255, "c": 14.779, "beta": 103.89}, "sites": [["Na", "4a", 0, 0, 0], ["Na", "8f", 0.119, 0.3549, 0.0816], ["Na", "8f", 0.2435, 0.2236, 0.3599], ["Ag", "4e", 0, 0.9166, 0.25], ["Ge", "8f", 0.1592, 0.4223, 0.8603], ["S", "4e", 0, 0.4576, 0.25], ["S", "8f", 0.0625, 0.2368, 0.8928], ["S", "8f", 0.1307, 0.1128, 0.1837], ["S", "8f", 0.1953, 0.4338, 0.4746]], "relaxed_in": "r²SCAN", "starting_structure": "a measured one from the Crystallography Open Database"}, "ground_state": {"method": "r²SCAN", "program": "dft", "energy_above_hull_meV_per_atom": 0, "magnetic_order": "none"}, "notes_on_the_results": {"notes": ["Where the asymmetry is near 1, Vzz's sign and axis say little."]}, "run_times": {"this_property": ["r²SCAN single point with electric field gradients (30 atoms, 60 k-points): 14 s on 16 vCPUs (AMD EPYC)."]}}